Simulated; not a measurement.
{"formula": "Mg2Al", "space_group": "Cmcm", "property": "orbital make-up of the electronic states", "method": {"name": "r²SCAN, with Löwdin's projections of the states", "program": "our DFT code", "known_error": "In our tests on 61 crystals, our DFT code and VASP agreed within 0.05 eV on a centre and 1 point on a share nine times in ten, but another choice of orbitals often changes a share by 10 to 60% of itself, and typically moves a centre by 0.1 eV, or by 0.3 for an early metal's d and 0.7 for a metal's p."}, "notes": ["Our DFT code projects the states on free atoms' orbitals, made orthogonal by Löwdin's method, and our own script averages over energy, so counts and shares are approximate.", "A shell's centre is the mean energy of the middle 80% of its filled states, over all its element's atoms, and its marks are the means around their 10% and 90% points. Its count includes its share of the bonds, so a formally empty shell has one too.", "Energies are from the Fermi level, and states are counted down to −17 eV. A shell may have gaps between its marks, so its centre is a mean and needn't be a level. Weight in a distant band can pull a mark far out, and the centre too.", "Densities of states are of both spins, and are converged to about 5%, except beside narrow peaks and in dips. Those at the Fermi level are averaged over about 0.1 eV, so beside a steep edge they take in its tail."], "caution": "Some of these results are doubtful; see the notes after them.", "values": {"filled_shells": {"Al 3p": {"electrons_per_atom": 3.2, "centre_eV": -2.94, "lower_mark_eV": -5.9, "upper_mark_eV": -0.7}}, "states_at_the_fermi_level_per_eV_per_atom": 0.41, "mean_states_per_eV_per_atom_in_ranges_from_the_fermi_level": {"−1.5 to 0 eV": 0.34, "−0.3 to 0 eV": 0.4, "0 to 0.3 eV": 0.45, "0 to 1.5 eV": 0.42}, "shares_at_the_fermi_level_percent": {"Al 3p": 35, "the rest": 65}, "states_at_the_fermi_level_per_eV_per_atom_of_its_element": {"Al 3p": 0.44}}, "structure": {"cell": {"a": 3.099, "b": 15.744, "c": 4.924}, "sites": [["Mg", "4c", 0, 0.0553, 0.25], ["Mg", "4c", 0, 0.7244, 0.25], ["Al", "4c", 0, 0.3873, 0.25]], "relaxed_in": "r²SCAN", "starting_structure": "a calculated one from the Open Quantum Materials Database"}, "ground_state": {"method": "r²SCAN", "program": "our DFT code", "energy_above_hull_meV_per_atom": 47, "magnetic_order": "none"}, "notes_on_the_results": {"notes": ["Within 1.5 eV of the Fermi level the density of states, per eV and atom and averaged over about 0.1 eV, is highest (0.45) at +0.20 eV. Within 1.5 eV of the Fermi level it is lowest (0.30) at −1.00 eV.", "The rest of the states lies in shells that aren't named, such as most elements' outer s, or in no orbital, as between the atoms. At the Fermi level it is so large that the named shells are a poor description. Most metals' empty p shells aren't projected on, so their neighbours' counts and shares take in part of that weight.", "The remaining notes are on the crystal's structure and ground state.", "Another structure of this formula, one built by analogy with a form of Mg₂In, in space group P-62m, lies 20 meV per atom below the crystal."]}, "run_times": {"this_property": ["Our DFT code, r²SCAN single point with density of states (6 atoms, 1,008 k-points, 6,292-point k-mesh for the density of states): 25 s on 16 vCPUs (Intel Xeon)."]}}